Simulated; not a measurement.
{"formula": "Cu(H2PO2)2", "space_group": "P2_1/c", "property": "electric field gradients and quadrupole couplings", "method": {"name": "r²SCAN+rVV10", "program": "dft", "known_error": "In our tests on 74 crystals, none a known magnet or with a U, 83 quadrupole couplings lay typically 10% from the measured ones, but small ones can be far off, and in four salts with nearly degenerate d orbitals Fe's Mössbauer splittings were mostly 1.6 to 3 times too large."}, "notes": ["The gradients are for atoms at rest. Vzz is the tensor's principal value of largest size. A coupling is the size of eQVzz/h, for the isotope's tabulated quadrupole moment Q (Stone, IAEA, INDC(NDS)-0833, 2021). A site's number counts its element's sites in the structure's order.", "The gradients are those of the magnetic state, whose order, uneven filling of the orbitals or slight distortion can give a site a gradient or an asymmetry that the structure's symmetry forbids. Where it makes a site's atoms differ, the largest is given. An NQR line leaves out the hyperfine field of that order, which would split it.", "Our tests had no ²H. Where water or a CH₃, NH₃ or NH₄ group turns, a measured coupling is an average, and can be far smaller.", "The remaining notes are on the crystal's structure and ground state.", "r²SCAN binds monovalent Cu in oxides too weakly against divalent Cu and the metal, by about 0.1 eV for each Cu atom in our test against measurement. So it makes Cu₂O unstable against CuO and Cu, though the real one is stable.", "Without a U, the gap in r²SCAN+rVV10 of a compound with moments on an open d shell can be several times too narrow.", "r²SCAN+rVV10 can choose the wrong magnetic order, or give one to a crystal that really has none."], "caution": "The crystal's structure or ground state is in some doubt; see the notes after the results.", "values": {"sites": {"Cu": {"Vzz_1e21_V_per_m2": -14.3, "asymmetry": 0.05, "Vzz_axis": "at 85° to its shortest bond (to O)", "isotope": "63Cu", "quadrupole_coupling_size_MHz": 76.1, "highest_NQR_line_MHz": 38.0}, "H1": {"Vzz_1e21_V_per_m2": 1.66, "asymmetry": 0.02, "isotope": "2H", "quadrupole_coupling_size_MHz": 0.115, "highest_NQR_line_MHz": 0.087}, "H2": {"Vzz_1e21_V_per_m2": 1.61, "asymmetry": 0.04, "isotope": "2H", "quadrupole_coupling_size_MHz": 0.111, "highest_NQR_line_MHz": 0.084}, "P": {"Vzz_1e21_V_per_m2": -2.05, "asymmetry": 0.71}, "O1": {"Vzz_1e21_V_per_m2": 8.21, "asymmetry": 0.55, "isotope": "17O", "quadrupole_coupling_size_MHz": 5.08, "highest_NQR_line_MHz": 1.45}, "O2": {"Vzz_1e21_V_per_m2": 9.03, "asymmetry": 0.54, "isotope": "17O", "quadrupole_coupling_size_MHz": 5.59, "highest_NQR_line_MHz": 1.59}}}, "structure": {"cell": {"a": 7.049, "b": 5.26, "c": 6.147, "beta": 98.06}, "sites": [["Cu", "2a", 0, 0, 0], ["H", "4e", 0.3037, 0.083, 0.4605], ["H", "4e", 0.4357, 0.5196, 0.2988], ["P", "4e", 0.2655, 0.5442, 0.1506], ["O", "4e", 0.1023, 0.1024, 0.7317], ["O", "4e", 0.238, 0.6736, 0.6033]], "relaxed_in": "r²SCAN+rVV10", "starting_structure": "a measured one from the Crystallography Open Database"}, "ground_state": {"method": "r²SCAN+rVV10", "program": "dft", "energy_above_hull_meV_per_atom": 176, "magnetic_order": "ferromagnetic", "kind_of_order_is_decided_in_this_method": false}, "notes_on_the_results": {"notes": ["Among the atoms of Cu, Vzz lies along 2 different directions.", "By Löwdin's projections, Cu's d orbitals hold 9.25 electrons, and dxy + dx²−y² − (dxz + dyz)/2 − dz² is −0.65, with z along the axis of Vzz. These counts move charge from anions to cations, so they compare only between sites with like neighbours, and to about 0.03 electron. A positive imbalance makes Vzz more positive, but uneven p orbitals, which aren't counted, often outweigh it.", "The remaining notes are on the crystal's structure and ground state.", "The magnetic order is undecided, since the lowest states are too close to rank with confidence."]}, "run_times": {"this_property": ["r²SCAN+rVV10 single point with electric field gradients (22 atoms, 200 k-points, spin-polarised): 31 s on 16 vCPUs (AMD EPYC).", "r²SCAN+rVV10 single point (22 atoms, 200 k-points, spin-polarised): 43 s on 16 vCPUs (AMD EPYC).", "Together these used 20 vCPU-minutes."]}}